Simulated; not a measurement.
{"formula": "HgCrO4", "space_group": "Cmcm", "property": "Seebeck coefficient against doping and temperature", "of": {"carriers": "electrons"}, "method": {"name": "Boltzmann equation at a constant relaxation time, on r²SCAN's bands with spin–orbit coupling", "program": "The DFT code and BoltzTraP2 26.3.1", "known_error": "In our only tests with gaps over 1 eV in r²SCAN, on three oxides and TiCoSb, whose gaps reach 2.2 eV, it fell short of all 14 measured coefficients, typically by a third."}, "notes": ["BoltzTraP2 interpolated the bands from 102 k-points that symmetry leaves distinct, and misses further points near the edges by about 1 meV.", "Each mass is that of one parabolic band with as many electrons and the same conductivity or Seebeck coefficient.", "The values without an axis are for grains of all orientations side by side.", "While one sign of carrier conducts, the coefficient depends on how the relaxation time changes with energy, and not on its length. The second set of values has scattering in proportion to the density of states, which in doped crystals missed measurements by more, nearly always falling short, and sometimes had the wrong sign.", "Doping only moves the Fermi level in the static crystal's bands, which is crude at 10²¹ per cm³. Phonon drag and polarons are left out, and whether the crystal can be so doped or so heated isn't calculated.", "The remaining notes are on the crystal's structure and ground state.", "The gap in r²SCAN is typically 20 to 30% too narrow, by our tests."], "caution": "Some of these results are doubtful; see the notes after them.", "structure": {"cell": {"a": 5.734, "b": 8.803, "c": 7.135}, "sites": [["Hg", "4a", 0, 0, 0], ["Cr", "4c", 0, 0.3624, 0.25], ["O", "8f", 0, 0.2583, 0.0637], ["O", "8g", 0.2403, 0.4716, 0.25]], "relaxed_in": "r²SCAN", "starting_structure": "a calculated one from the Materials Project"}, "values": {"net_doping_per_cm3": [1e+18, 1e+19, 1e+20, 1e+21], "seebeck_coefficient_microvolt_per_K": {"300 K": [-601, -403, -210, -62], "600 K": [-688, -490, -294, -124], "900 K": [-748, -550, -353, -172]}, "seebeck_coefficient_with_scattering_by_density_of_states_microvolt_per_K": {"300 K": [-564, -366, -175, -22], "600 K": [-636, -437, -241, -58], "900 K": [-682, -484, -287, -100]}, "seebeck_coefficient_by_axis_microvolt_per_K": {"a": {"300 K": [-645, -447, -250, -96], "600 K": [-759, -560, -365, -195], "900 K": [-830, -632, -435, -247]}, "b": {"300 K": [-601, -403, -210, -62], "600 K": [-687, -489, -293, -122], "900 K": [-744, -546, -349, -167]}, "c": {"300 K": [-596, -398, -204, -53], "600 K": [-674, -476, -280, -103], "900 K": [-723, -525, -328, -142]}}, "conductivity_over_relaxation_time_1e18_per_ohm_m_s": {"300 K": [0.017, 0.17, 1.7, 14], "600 K": [0.015, 0.15, 1.5, 13], "900 K": [0.013, 0.12, 1.2, 11]}, "conductivity_over_relaxation_time_by_axis_1e18_per_ohm_m_s": {"a": {"300 K": [0.004, 0.04, 0.43, 5.9], "600 K": [0.0053, 0.054, 0.55, 6.5], "900 K": [0.0064, 0.064, 0.65, 7.1]}, "b": {"300 K": [0.016, 0.16, 1.6, 13], "600 K": [0.014, 0.14, 1.4, 12], "900 K": [0.011, 0.11, 1.1, 9.7]}, "c": {"300 K": [0.032, 0.32, 3.1, 24], "600 K": [0.026, 0.26, 2.5, 20], "900 K": [0.02, 0.2, 1.9, 15]}}, "undoped_seebeck_coefficient_microvolt_per_K": {"900 K": -94}, "undoped_seebeck_coefficient_with_scattering_by_density_of_states_microvolt_per_K": {"900 K": -254}, "undoped_seebeck_coefficient_by_axis_microvolt_per_K": {"a": {"900 K": -215}, "b": {"900 K": -114}, "c": {"900 K": -47}}, "undoped_conductivity_over_relaxation_time_1e18_per_ohm_m_s": {"900 K": 0.00022}, "undoped_conductivity_over_relaxation_time_by_axis_1e18_per_ohm_m_s": {"a": {"900 K": 0.00011}, "b": {"900 K": 0.0002}, "c": {"900 K": 0.00036}}, "undoped_carriers_of_each_sign_per_cm3": {"900 K": 9900000000000000.0}, "fermi_level_above_the_conduction_band_bottom_eV": {"300 K": [-0.12, -0.06, 0.01, 0.14], "600 K": [-0.3, -0.18, -0.05, 0.11], "900 K": [-0.5, -0.32, -0.14, 0.07]}, "conductivity_mass_in_electron_masses": {"300 K": [1.6, 1.6, 1.6, 2.0], "600 K": [1.9, 1.9, 1.9, 2.2], "900 K": [2.3, 2.3, 2.3, 2.6]}, "seebeck_mass_in_electron_masses": {"300 K": [2.3, 2.3, 2.3, 2.1], "600 K": [2.3, 2.3, 2.3, 2.4], "900 K": [2.4, 2.4, 2.4, 2.5]}, "highest_power_factor_over_relaxation_time_1e10_W_per_m_K2_s": {"300 K": 8.2, "600 K": 20, "900 K": 32}, "doping_at_that_power_factor_per_cm3": {"300 K": 2e+20, "600 K": 7e+20, "900 K": 1e+21}, "seebeck_coefficient_at_that_power_factor_microvolt_per_K": {"300 K": -154, "600 K": -147, "900 K": -172}, "gap_of_these_bands_eV": 1.72}, "ground_state": {"method": "r²SCAN", "program": "dft", "energy_above_hull_meV_per_atom": 0, "magnetic_order": "none"}, "notes_on_the_results": {"notes": ["The bands have a gap of 1.72 eV, against a gap of 1.76 eV without spin–orbit coupling.", "Within 0.3 eV of their bottom, the conduction bands have minima at the zone-boundary point k = (0, 1, 0) (one valley) and at a point near k = (0.6, 0, 0.5) (2 valleys, 0.28 eV higher). Here k is in the reciprocal axes of the conventional cell. Valleys with a barrier of under 15 meV between them count as one.", "The undoped values hang on the gap, and the coefficient above all on the assumption that electrons and holes have the same relaxation time. At 900 K they hold only for a perfect crystal, since a real one's defects can outnumber so few carriers. At 900 K the coefficient can be tens of μV/K off, since the sums count no state over 18 kT from the Fermi level. At 300 and 600 K the gap is too wide for the sums to give them.", "The highest power factor is sought among the dopings of 10¹⁷ to 10²¹ per cm³ that give the coefficient the carriers' own sign, and leave the Fermi level within 0.5 eV of the gap. At 900 K it is still rising at one of those limits."]}, "run_times": {"this_property": ["r²SCAN+SOC single point with band energies, 2 runs (12 atoms, 48 k-points): 12 s (bands at 52 k-points) and 17 s (bands at 78 k-points) on 16 vCPUs (AMD EPYC).", "BoltzTraP2, band interpolation and Boltzmann transport (12 atoms, 11 bands, 102 irreducible k-points): 4 s on 4 vCPUs (Intel Xeon).", "BoltzTraP2, band interpolation and search for valleys (12 atoms, 11 bands, 102 irreducible k-points): 2 s on 4 vCPUs (Intel Xeon).", "Together these used 8.1 vCPU-minutes."]}}